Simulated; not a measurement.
{"formula": "Ag3NSeO3", "space_group": "R3c", "property": "self-trapping of a carrier as a small polaron", "of": {"carrier": "electron"}, "method": {"name": "r²SCAN supercell at one k-point, searched from several distortions in PBEsol, with the carrier's self-interaction avoided by taking its energy from an orbital of the distorted, neutral cell and its forces from a run with a twentieth of it", "program": "VASP 6.6.1, with our DFT code for the permittivities", "known_error": "In 34 cases in oxides and halides, of which only three were free holes, it agreed with measurement on whether a carrier traps itself."}, "notes": ["A starting distortion around a single atom was calculated for Ag and Se, and for no other element.", "The remaining notes are on the crystal's structure and ground state.", "r²SCAN puts Cu's and Ag's filled d levels too high, so such a compound's gap is typically 0.8 to 1.5 eV too narrow, and can close."], "structure": {"cell": {"a": 8.462, "c": 11.555}, "sites": [["Ag", "18b", 0.0609, 0.2614, 0], ["N", "6a", 0, 0, 0.068], ["Se", "6a", 0, 0, 0.2174], ["O", "18b", 0.0733, 0.2086, 0.2726]], "relaxed_in": "r²SCAN", "starting_structure": "a measured one from the Crystallography Open Database"}, "values": {"trapping_energy_eV": 0.0}, "ground_state": {"method": "r²SCAN", "program": "our DFT code", "energy_above_hull_meV_per_atom": 327, "magnetic_order": "none"}, "notes_on_the_results": {"notes": ["The supercell has 64 atoms, and its images lie 10.5 Å apart. In that cell, at one mean-value k-point, away from Γ, VASP relaxed three starting distortions with PBEsol, in which none bound the electron, and then the likeliest of them with r²SCAN. In r²SCAN, at that k-point, the undistorted cell's lowest empty orbital is 48% on Ag, 28% on O, 15% on N and 9% on Se, counting only what lies within spheres about the atoms, which would miss much of it if it is s-like.", "No self-trapped electron was found. From the likeliest starting structure it spread too far to count as localised in both functionals, even when the forces that it exerts on the atoms were artificially increased. So the trapping energy is given as 0. A large polaron, wider than the cell, isn't ruled out."]}, "run_times": {"this_property": ["Our DFT code, r²SCAN single point (16 atoms, 50 k-points): 12 s on 4 vCPUs (AMD EPYC).", "Our DFT code, r²SCAN DFPT Γ-point phonons, permittivity and Born charges with their ground state (16 atoms, 108 k-points, further k-points of its own for the field's response): 1.9 min on 16 vCPUs (AMD EPYC).", "pydefect, finite-size charge corrections: 3 s on 4 vCPUs (AMD EPYC)."]}}